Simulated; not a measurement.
{"formula": "Ca6SiN2", "space_group": "C2/m", "property": "relaxed structure and formation energy", "method": {"name": "r²SCAN+rVV10", "program": "dft"}, "notes": ["A learned potential took the relaxation's first steps, and DFT finished it. No distortion of lower symmetry was looked for, except any that an order of spins or orbitals brings, so the crystal may be unstable against one.", "A label such as Ca1 counts that element's sites, in the structure's order.", "The formation energy is relative to fcc Ca, diamond Si and N₂ molecules.", "Our list of phases has no other structure of this formula, so none was compared.", "Its gap is called direct or indirect in the zone of the magnetic cell, which is twice as large as the crystal's primitive cell and folds its bands.", "r²SCAN+rVV10 can choose the wrong magnetic order, or give one to a crystal that really has none."], "values": {"formation_energy_eV_per_atom": -0.724, "energy_above_hull_meV_per_atom": 81, "cohesive_energy_eV_per_atom": 3.8, "band_gap_eV": 0.23, "gap_is_direct": false, "least_direct_gap_eV": 0.46, "density_g_per_cm3": 2.17, "volume_Å3_per_atom": 25.17, "magnetic_order": "antiferromagnetic", "kind_of_order_is_decided_in_this_method": true, "net_moment_μB_per_formula_unit": 0.0, "dimensions_of_bonding": 3, "is_polar": false, "nearest_neighbours_Å": {"Ca–N": 2.37, "Ca–Si": 2.92}, "neighbours": {"Ca1": "2 N at 2.37 and 2.47 Å (104° apart) and 1 Si at 2.92 Å", "Ca2": "3 N (1 at 2.47 and 2 at 2.50 Å), 5 Ca (2 at 3.24, 2 at 3.38 and 1 at 3.48 Å) and 1 Si at 3.51 Å", "Ca3": "1 N at 2.38 Å and 2 Si at 2.99 Å", "Si": "8 Ca (2 at 2.92, 4 at 2.99 and 2 at 3.51 Å)", "N": "6 Ca at 2.37 to 2.50 Å [NCa₆ octahedron, angles 76 to 106°]"}, "shortest_distances_of_other_pairs_Å": {"Ca–Ca": 2.98}, "lowest_mixture_of_other_formulas": [{"formula": "Ca2N", "space_group": "R-3m", "share_of_atoms": 0.667, "formation_energy_eV_per_atom": -0.931, "structure_is_from": "the Materials Project"}, {"formula": "Ca2Si", "space_group": "Pnma", "share_of_atoms": 0.333, "formation_energy_eV_per_atom": -0.555, "structure_is_from": "the Materials Project"}], "energy_above_that_mixture_meV_per_atom": 81}, "structure": {"cell": {"a": 12.378, "b": 4.926, "c": 8.738, "beta": 121.75}, "sites": [["Ca", "4i", 0.025, 0, 0.6862], ["Ca", "4i", 0.2878, 0, 0.4168], ["Ca", "4i", 0.3389, 0, 0.8944], ["Si", "2a", 0, 0, 0], ["N", "4i", 0.1771, 0, 0.5841]], "relaxed_in": "r²SCAN+rVV10", "before_relaxation": {"source": "a calculated one from the Alexandria database", "space_group": "C2/m", "cell": {"a": 12.445, "b": 4.961, "c": 8.765, "beta": 121.1}, "sites": [["Ca", "4i", 0.024, 0, 0.6856], ["Ca", "4i", 0.2905, 0, 0.4188], ["Ca", "4i", 0.3391, 0, 0.8926], ["Si", "2a", 0, 0, 0], ["N", "4i", 0.1772, 0, 0.5855]]}}, "notes_on_the_results": {"notes": ["The hull is built from a list of measured and predicted phases of these elements, in the same method. Most of those were relaxed by a learned potential and then loosely by DFT, which in a few left the potential's cell as it was. Unlike the crystal, the competing phases and elements weren't searched for opposed orders of spins that no one atom holds, which could lower some of them.", "Through its 2 N, Ca1 shares an edge with 1 Ca, and corners with 8 Ca (Ca–N–Ca 86 to 168°). Through its 3 N, Ca2 shares edges with 2 Ca, and corners with 11 Ca (Ca–N–Ca 88 to 168°). Through its 1 N, Ca3 shares corners with 5 Ca (Ca–N–Ca 86 to 162°). That count leaves out Si.", "Each spin is spread over several atoms or lies between them. The spin density's absolute value adds up to 1.36 μB per formula unit, and the moments within atomic spheres, without their signs, to 0.13. The state that counts as parallel spins has a net moment of 1.71 μB per formula unit."], "on_the_method": {"known_error": "On compounds with a large volume per atom in our tests, it missed measured formation enthalpies by 0.06 eV per atom and volumes by 1.7% on average. Its competing phases and elements may have used any of our builds. Put on one zero, their energies agreed within 0.13 meV per atom in nine of ten, but about one magnetic run in fifty ended in another state."}}, "run_times": {"relaxation_and_ground_state": ["The learned potential PET-MAD, first guess at the structure, which DFT may not use (9 atoms): 14 s on 4 vCPUs (AMD EPYC).", "r²SCAN+rVV10 single point, 2 runs (9 atoms): 13 s (160 k-points, light settings) and 23 s (45 k-points, spin-polarised) on 4 vCPUs (Intel Xeon).", "r²SCAN+rVV10 single point, 12 runs: from 6 s to 19 s (both of those: 9 atoms, 160 k-points, spin-polarised, light settings) on 16 vCPUs, summing to 1.9 min.", "r²SCAN+rVV10 relaxation, 2 runs (9 atoms, 192 k-points, 5 steps): 8 s and 17 s (spin-polarised) on 16 vCPUs (AMD EPYC).", "r²SCAN+rVV10 single point, 25 runs (spin-polarised): from 9 s (9 atoms, 72 k-points, light settings) to 2.6 min (18 atoms, 200 k-points) on 4 vCPUs (Intel Xeon), summing to 21 min.", "r²SCAN+rVV10 single point, 2 runs (18 atoms, 200 k-points, spin-polarised): 43 to 76 s each on 16 vCPUs (Intel Xeon).", "r²SCAN+rVV10 relaxation (18 atoms, 80 k-points, spin-polarised, 5 steps): 2.8 min on 16 vCPUs (Intel Xeon).", "r²SCAN+rVV10 single point with band energies, 3 runs (18 atoms, 200 k-points, spin-polarised): from 23 s (bands at 27 k-points) to 3.0 min (bands at 98 k-points) on 16 vCPUs (Intel Xeon), summing to 4.2 min.", "Together these used 4.5 vCPU-hours."]}}